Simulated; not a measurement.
{"formula": "LuAl", "space_group": "Pbcm", "property": "optical response and colour of a metal", "method": {"name": "r²SCAN", "program": "dft", "known_error": "In our tests on 21 metals, its reflectance near 633 nm missed the measured one by 4 percentage points in the median, but by 19 to 28 in copper, TiN and AuAl₂, and in an earlier test by 38 in VN."}, "notes": ["The spectrum is that of independent particles, without local fields or spin–orbit coupling. The free electrons' damping isn't calculated, but taken as 0.1 eV. The transitions between bands are smeared by 0.1 eV, and their lifetimes, which would smooth peaks and dips, are left out.", "A reflectance is a flat surface's at normal incidence, and the colour is that of its mirror reflection in daylight. They and ε are means over polarisations. The film is free-standing and has that mean ε, and the sunlight is AM1.5G. The sphere is far smaller than the wavelength, and a value for a range is a mean over photon energy.", "The lowest plasmon is taken as the first energy at which ε₁ rises through zero with an ε₂ under 2, or under 5 if that zero is sharp. The strongest peak of energy loss can lie far higher. Over 8 eV ε₁ often grazes zero, so the plasmon can be many eV wide, and another zero could have counted. Its energy hasn't been tested against measurement."], "caution": "The crystal's structure or ground state is in some doubt; see the notes after the results.", "values": {"unscreened_plasma_energy_of_free_electrons_eV": 2.61, "least_unscreened_plasma_energy_over_polarisations_eV": 2.15, "polarisation_of_plasmon_and_onset": "along c", "lowest_plasmon_eV": 14.65, "interband_onset_eV": null, "reflectance_percent": {"450 nm": 52, "550 nm": 56, "633 nm": 59, "650 nm": 60}, "permittivity_at_633_nm": {"ε1": -4.4, "ε2": 20}, "interband_ε2": {"0.5 eV": 73, "0.75 eV": 50, "1 eV": 43, "1.25 eV": 32, "1.5 eV": 30, "2 eV": 20, "3 eV": 12, "5 eV": 7.7}, "plasmonic_quality_−ε1/ε2_at_633_nm": 0.22, "colour_CIELAB": {"L*": 80, "a*": 2, "b*": 4, "C*": 4}, "sunlight_absorbed_by_an_opaque_piece_percent": 40, "daylight_through_a_10_nm_film_percent": 25, "width_of_hyperbolic_range_eV": 0.0, "absorption_of_a_small_sphere_in_water_um2_per_um3": {"400 to 700 nm": 17, "700 to 1350 nm": 4.6}, "mean_interband_ε2_from_800_to_2500_nm": 44}, "structure": {"cell": {"a": 5.712, "b": 11.125, "c": 5.481}, "sites": [["Lu", "4d", 0.1032, 0.1691, 0.25], ["Lu", "4d", 0.3402, 0.4822, 0.25], ["Al", "4c", 0.5694, 0.25, 0], ["Al", "4d", 0.1571, 0.9038, 0.25]], "relaxed_in": "r²SCAN", "starting_structure": "a calculated one from the Materials Project"}, "ground_state": {"method": "r²SCAN", "program": "dft", "energy_above_hull_meV_per_atom": 0, "magnetic_order": "none"}, "notes_on_the_results": {"notes": ["The free electrons' plasma energy is 2.61 eV (2.2 along a, 2.3 along b and 3.3 along c). The plasmon is given for light polarised along c, where the crystal conducts best. That polarisation's ε₁ first rises through zero at 1.88 eV, but with an ε₂ of 22 that is too damped to count as a plasmon. The lowest zero that is sharp, or has little loss, is the plasmon at 14.65 eV.", "For light polarised along c, the ε₂ of the transitions between bands is already over 1 at 0.3 eV, the lowest energy that is looked at, so no onset is given. A clear window, in which it stays under 1 just above the plasmon, is looked for only where the plasmon lies under 5 eV.", "At 633 nm, depending on the polarisation, it reflects 62% along a, 59% along b and 56% along c, a contrast of 6 points.", "The absorption of a small sphere of it in water has no strong, clear peak between 0.5 and 5 eV, but rises to 69 μm² per μm³ by 5 eV. The sphere's plasmon needs ε₁ near −3.5 and a small ε₂.", "From 0.3 eV, the lowest energy that is looked at, to 1.63 eV, ε₁ is negative for one polarisation and positive for another, and that is the widest of several such stretches. But to count as hyperbolic it has to be larger in size than ε₂ in both, and no such range is 0.05 eV wide. Within that stretch it comes nearest at 0.48 eV, where ε is 20 + 69i along a, 26 + 74i along b and −49 + 97i along c.", "The remaining notes are on the crystal's structure and ground state.", "Only estimates put some other structures of this formula higher, so one may still be lower. They rest partly on stored DFT results in the DFT code's r²SCAN+rVV10, shifted by a fit to the scale of the DFT code's r²SCAN, and partly on a structure that a learned potential relaxed, and DFT didn't."]}, "run_times": {"this_property": ["r²SCAN single point with independent-particle optics (16 atoms, 180 k-points, 90-point k-mesh for the optics, 253 bands, k·p interpolation between the k-points): 61 s on 16 vCPUs (AMD EPYC)."]}}